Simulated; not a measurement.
{"formula": "C13H12ClNO", "space_group": "P2_1", "property": "orbital make-up of the electronic states", "method": {"name": "r²SCAN+rVV10, with Löwdin's projections of the states", "program": "our DFT code", "known_error": "In our tests on 61 crystals, our DFT code and VASP agreed within 0.05 eV on a centre and 1 point on a share nine times in ten, but another choice of orbitals often changes a share by 10 to 60% of itself, and typically moves a centre by 0.1 eV, or by 0.3 for an early metal's d and 0.7 for a metal's p."}, "notes": ["Our DFT code projects the states on free atoms' orbitals, made orthogonal by Löwdin's method, and our own script averages over energy, so counts and shares are approximate.", "A shell's centre is the mean energy of the middle 80% of its filled states, over all its element's atoms, and its marks are the means around their 10% and 90% points. Its count includes its share of the bonds, so a formally empty shell has one too.", "Energies are from the valence-band top, and states are counted down to −12 eV. A shell may have gaps between its marks, so its centre is a mean and needn't be a level. Weight in a distant band can pull a mark far out, and the centre too.", "The shares of the highest filled and the lowest empty state are means over any states that are degenerate with them. Those within 0.3 eV can differ, since a flatter band nearby can outweigh that state.", "The rest of the states lies in shells that aren't named, such as most elements' outer s, or in no orbital, as between the atoms.", "The remaining notes are on the crystal's structure and ground state.", "In a crystal of molecules, the gap in r²SCAN+rVV10 was typically 35 to 45% narrower than by G₀W₀ in our tests."], "caution": "Some of these results are doubtful; see the notes after them.", "values": {"filled_shells": {"C 2p": {"electrons_per_atom": 2.8, "centre_eV": -4.8, "lower_mark_eV": -9.7, "upper_mark_eV": -1.0}, "H 1s": {"electrons_per_atom": 0.6, "centre_eV": -5.81, "lower_mark_eV": -9.8, "upper_mark_eV": -3.0}, "O 2p": {"electrons_per_atom": 5.0, "centre_eV": -3.33, "lower_mark_eV": -7.1, "upper_mark_eV": -1.1}, "N 2p": {"electrons_per_atom": 3.5, "centre_eV": -6.62, "lower_mark_eV": -11.1, "upper_mark_eV": -1.8}, "Cl 3p": {"electrons_per_atom": 5.7, "centre_eV": -0.68, "lower_mark_eV": -1.5, "upper_mark_eV": -0.5}}, "shares_within_0.3_eV_of_the_valence_band_top_percent": {"C 2p": 82, "N 2p": 12, "Cl 3p": 4, "the rest": 1}, "shares_within_0.3_eV_of_the_conduction_band_bottom_percent": {"C 2p": 86, "N 2p": 12, "the rest": 2}, "shares_of_the_highest_filled_state_percent": {"C 2p": 84, "N 2p": 12, "Cl 3p": 3, "the rest": 1}, "shares_of_the_lowest_empty_state_percent": {"C 2p": 86, "N 2p": 11, "Cl 3p": 1, "the rest": 2}}, "structure": {"cell": {"a": 5.409, "b": 14.589, "c": 6.772, "beta": 99.85}, "sites": [["C", "2a", 0.0073, 0, 0.3166], ["C", "2a", 0.07, 0.0912, 0.0222], ["C", "2a", 0.0799, 0.9282, 0.443], ["C", "2a", 0.1381, 0.0198, 0.1572], ["C", "2a", 0.1329, 0.1777, 0.7217], ["C", "2a", 0.1993, 0.1068, 0.8641], ["C", "2a", 0.2657, 0.1897, 0.5691], ["C", "2a", 0.288, 0.8735, 0.4166], ["C", "2a", 0.3446, 0.9628, 0.1315], ["C", "2a", 0.4055, 0.0487, 0.8438], ["C", "2a", 0.4186, 0.8895, 0.2634], ["C", "2a", 0.4572, 0.5627, 0.3123], ["C", "2a", 0.4733, 0.1325, 0.5539], ["H", "2a", -0.0226, 0.222, 0.7394], ["H", "2a", 0.0186, 0.4122, 0.4345], ["H", "2a", 0.0881, 0.6346, 0.9605], ["H", "2a", 0.1497, 0.5437, 0.6657], ["H", "2a", 0.2169, 0.767, 0.8591], ["H", "2a", 0.2143, 0.2429, 0.4576], ["H", "2a", 0.3441, 0.8177, 0.5208], ["H", "2a", 0.301, 0.5177, 0.3238], ["H", "2a", 0.3888, 0.4356, 0.0448], ["H", "2a", 0.4234, 0.6452, 0.5674], ["H", "2a", 0.4243, 0.3471, 0.7594], ["H", "2a", 0.505, 0.757, 0.868], ["O", "2a", 0.3475, 0.7228, 0.8442], ["N", "2a", 0.4674, 0.98, 0.9775], ["Cl", "2a", 0.1466, 0.3381, 0.1186]], "relaxed_in": "r²SCAN+rVV10", "starting_structure": "a measured one from the Crystallography Open Database"}, "ground_state": {"method": "r²SCAN+rVV10", "program": "our DFT code", "energy_above_hull_meV_per_atom": 159, "magnetic_order": "none"}, "notes_on_the_results": {"notes": ["What a shell has below the lowest energy that is counted, as in the 2s bands of N, O and F, is left out, so its count can be short. That limit may run through a band here, so the marks and centres of N 2p may depend on it.", "The remaining notes are on the crystal's structure and ground state.", "Its volume ends 5% smaller than in the measured structure from which it began. The calculation leaves out thermal and zero-point expansion."]}, "run_times": {"this_property": ["Our DFT code, r²SCAN+rVV10 single point with density of states (56 atoms, 60 k-points, 396-point k-mesh for the density of states): 3.3 min on 16 vCPUs (Intel Xeon)."]}}